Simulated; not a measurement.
{"formula": "Ca4In5Ga2", "space_group": "P2/m", "property": "electric field gradients and quadrupole couplings", "method": {"name": "r²SCAN", "program": "dft", "known_error": "In our tests on 74 crystals, 83 quadrupole couplings of various elements lay typically 10% from the measured ones, and within 25% four times in five, though small ones can be far off."}, "notes": ["The gradients are for atoms at rest. Vzz is the tensor's principal value of largest size. A coupling is the size of eQVzz/h, for the isotope's tabulated quadrupole moment Q (Stone, IAEA, INDC(NDS)-0833, 2021). A site's number counts its element's sites in the structure's order.", "Spin–orbit coupling is left out, which can move the gradients at and beside In. In our tests it moved some heavy elements' by next to nothing, and Bi's in Bi₂Se₃ by over half."], "caution": "Some of these results are doubtful; see the notes after them.", "values": {"sites": {"Ca1": {"Vzz_1e21_V_per_m2": 0.35, "asymmetry": 0.96, "isotope": "43Ca", "quadrupole_coupling_size_MHz": 0.35, "highest_NQR_line_MHz": 0.068}, "Ca2": {"Vzz_1e21_V_per_m2": -0.64, "asymmetry": 0.08, "isotope": "43Ca", "quadrupole_coupling_size_MHz": 0.635, "highest_NQR_line_MHz": 0.136}, "In1": {"Vzz_1e21_V_per_m2": -16.4, "asymmetry": 0.4, "isotope": "115In", "quadrupole_coupling_size_MHz": 306, "highest_NQR_line_MHz": 50.4}, "In2": {"Vzz_1e21_V_per_m2": -5.52, "asymmetry": 0.37, "isotope": "115In", "quadrupole_coupling_size_MHz": 103, "highest_NQR_line_MHz": 17.0}, "In3": {"Vzz_1e21_V_per_m2": -5.96, "asymmetry": 0.26, "isotope": "115In", "quadrupole_coupling_size_MHz": 111, "highest_NQR_line_MHz": 18.4}, "Ga": {"Vzz_1e21_V_per_m2": -4.59, "asymmetry": 0.91, "Vzz_axis": "towards a neighbouring Ga", "isotope": "69Ga", "quadrupole_coupling_size_MHz": 19.0, "highest_NQR_line_MHz": 10.7}}}, "structure": {"cell": {"a": 7.912, "b": 3.712, "c": 9.796, "beta": 94.91}, "sites": [["Ca", "2m", 0.2384, 0, 0.5608], ["Ca", "2m", 0.3268, 0, 0.1278], ["In", "1b", 0, 0.5, 0], ["In", "2n", 0.0599, 0.5, 0.303], ["In", "2n", 0.3261, 0.5, 0.8433], ["Ga", "2n", 0.4418, 0.5, 0.3728]], "relaxed_in": "r²SCAN", "starting_structure": "a calculated one from the Alexandria database"}, "ground_state": {"method": "r²SCAN", "program": "dft", "energy_above_hull_meV_per_atom": 128, "magnetic_order": "none"}, "notes_on_the_results": {"notes": ["By Löwdin's projections, Ga's p orbital along the axis of Vzz holds 0.80 electrons, and the two across it 0.76 each on average. These counts move charge from anions to cations, so they compare only between sites with like neighbours, and to about 0.03 electron. In our tests an imbalance of under 0.2 electron followed the gradient poorly.", "At Ca1, Ca2, In1, In2 and In3, a coarser mesh of k-points may change the gradient by up to a quarter, or by 0.04 × 10²¹ V/m² where it is small.", "Where the asymmetry is near 1, Vzz's sign and axis say little."]}, "run_times": {"this_property": ["r²SCAN single point with electric field gradients, 2 runs (11 atoms): 8 s (320 k-points) and 29 s (660 k-points) on 16 vCPUs.", "r²SCAN single point (11 atoms, 320 k-points): 24 s on 16 vCPUs (Intel Xeon).", "Together these used 16 vCPU-minutes."]}}